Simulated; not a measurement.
{"material": "amorphous Si₅₂Al₂₅B₂₃ oxide", "family": "silicate glasses and oxynitrides", "design": {"base": "Si", "second": "B", "second_percent": 23, "third": "Al", "third_percent": 25, "fourth": null, "fourth_percent": 0, "nitrogen": 0}, "nominal_atomic_percent": {"Al": 9.06, "B": 8.33, "O": 63.77, "Si": 18.84}, "method": "One cell of this glass, which learned potentials quenched from the melt and DFT then relaxed. One cell's values scatter about the glass's. Springs kept the hot anions from pairing. So fast a quench leaves more disorder than a real glass has, and the composition may really crystallise or unmix. VASP then calculated the cells in r²SCAN+rVV10 at one k-point, without spin. A cell counts as relaxed if no force is over 0.15 eV/Å. A learned potential proposes how the ions follow a strain or a field, and directions in which it slides are pinned. That can leave one cell's modulus a fifth too high. The moduli are Voigt's averages, an upper bound. Neighbours are counted within 1.32 times the cation's usual distance to its three nearest anions, and their means are over the cations. The mean bond length averages each kind of bond's median. The formation energy is from the elements' crystals and molecules, whose runs had their own cutoff and k-meshes, with no correction. The electrons' responses are plain r²SCAN's. The spectrum is of independent electrons on a finer mesh, with the empty bands raised by HSE06's shift. Tauc's line is fitted where α is 30,000 to 200,000 per cm, and no gap is given where it ends well below the cells' lowest transitions. The index is at 633 nm, from ε∞ in a finite field, with that spectrum's dispersion.", "check_against_measurements": {"summary": "Against measurements on dense films and bulk glasses of oxides and oxynitrides, this method's mean error, and its root-mean-square error in a change, were: density 1% low and 5% (45 cases); Young's modulus 18% low and 21% (29 cases); index 1% high and 3% (34 cases); dielectric constant κ 3% low and 37% (76 cases); Tauc gap 13% low and 23% (31 cases, and 1 with no value). Over amorphous materials of all sorts, they were 1% high and 2% for 50 bond lengths, and 1% high and 13% for 53 coordination numbers. No formation energy or thermal conductivity was compared.", "properties": {"density": {"bar": "met", "least_change_taken_as_resolved": "12%"}, "Young's modulus": {"bar": "missed, with an error in a change of 21% (23% among films), against a bar of 11% and 64% for predicting no change", "least_change_taken_as_resolved": "26%"}, "refractive index": {"bar": "missed, with an error in a change of 4.1% among films, against a bar of 3.5% and 19% for predicting no change", "least_change_taken_as_resolved": "7%"}, "dielectric constant κ": {"bar": "missed, with an error in a change of 37% (45% among films), against a bar of 15% and 90% for predicting no change", "least_change_taken_as_resolved": "57%"}, "Tauc gap": {"bar": "missed, with an error in a change of 23%, against a bar of 9% and 39% for predicting no change", "least_change_taken_as_resolved": "26%"}, "mean bond length": {"bar": "missed, with an error in a change of 2.7% among films, against a bar of 2% and 22% for predicting no change", "least_change_taken_as_resolved": "4%"}, "mean coordination number": {"bar": "missed, with an error in a change of 13% (15% among films), against a bar of 10% and 69% for predicting no change", "least_change_taken_as_resolved": "17%"}}}, "atoms_in_the_cell": {"Al": 9, "B": 9, "O": 65, "Si": 19}, "density_g_per_cm3": 2.258, "youngs_modulus_gpa": 54.671, "mean_coordination": 3.757, "mean_bond_length_angstrom": 1.601, "formation_energy_ev_per_atom": -2.874, "static_dielectric_constant": 4.339, "refractive_index": 1.499, "tauc_gap_ev": 6.705, "bulk_modulus_gpa": 39.192, "shear_modulus_gpa": 21.566, "electronic_dielectric_constant": 2.22, "hse06_gap_between_levels_at_gamma_ev": 5.257, "failures": [], "structure_from_the_learned_potential": {"cubic_cell_side_angstrom": 11.198, "positions_angstrom": {"Al": [[5.542, 8.387, 1.68], [9.242, 2.969, 2.412], [10.729, 8.279, 11.188], [10.018, 0.836, 7.489], [1.771, 6.987, 0.111], [5.456, 10.878, 3.742], [7.988, 7.093, 4.488], [1.009, 2.858, 9.049], [8.056, 9.485, 2.381]], "B": [[5.458, 1.231, 9.285], [8.503, 7.495, 1.006], [4.868, 10.384, 10.734], [3.429, 3.368, 7.452], [9.928, 9.03, 4.526], [9.953, 4.386, 8.827], [1.196, 0.252, 8.925], [4.528, 8.302, 6.899], [10.011, 5.529, 2.931]], "O": [[8.853, 2.136, 0.986], [7.009, 2.786, 6.127], [2.196, 6.945, 1.79], [4.768, 9.6, 0.493], [9.978, 7.121, 7.848], [1.046, 2.706, 10.782], [0.334, 6.038, 5.958], [1.3, 0.639, 3.882], [8.922, 6.108, 3.391], [2.171, 1.167, 1.418], [6.451, 1.049, 4.18], [3.565, 9.064, 7.486], [8.825, 10.899, 1.875], [8.822, 2.035, 7.822], [5.024, 2.346, 9.911], [5.299, 7.587, 9.771], [9.342, 10.527, 7.987], [4.958, 11.19, 9.755], [1.06, 2.809, 5.342], [8.106, 6.485, 6.073], [4.996, 6.886, 1.023], [6.836, 3.677, 8.637], [2.458, 2.759, 8.127], [5.801, 8.298, 7.352], [1.186, 8.579, 11.022], [1.896, 9.497, 2.854], [11.167, 4.042, 8.417], [10.318, 8.287, 5.569], [3.065, 6.303, 10.418], [1.761, 7.43, 4.272], [3.926, 0.272, 3.194], [1.542, 10.603, 7.955], [8.665, 8.794, 3.996], [7.227, 9.402, 9.273], [5.339, 4.986, 10.404], [8.629, 0.115, 10.442], [9.845, 4.624, 1.759], [4.236, 7.535, 5.777], [10.477, 2.31, 3.433], [9.666, 8.913, 10.039], [4.366, 4.154, 8.064], [1.777, 0.284, 10.147], [1.86, 9.883, 5.52], [3.59, 3.194, 6.074], [0.077, 5.538, 3.387], [10.505, 0.923, 5.789], [1.13, 8.115, 7.338], [10.759, 9.944, 3.967], [6.283, 1.206, 8.204], [7.937, 3.226, 3.603], [5.282, 9.712, 5.004], [0.233, 1.223, 8.587], [11.148, 6.352, 0.046], [7.355, 8.154, 1.344], [10.927, 0.548, 0.575], [2.353, 4.96, 4.587], [9.628, 8.179, 1.418], [9.018, 4.782, 7.91], [6.293, 9.853, 2.587], [2.936, 2.665, 3.525], [6.344, 7.369, 4.012], [8.53, 6.325, 0.331], [7.52, 6.824, 8.649], [9.63, 4.369, 10.198], [4.14, 8.197, 3.143]], "Si": [[4.639, 6.432, 10.736], [8.59, 6.292, 7.578], [2.499, 7.972, 2.922], [2.05, 9.392, 7.063], [7.307, 2.435, 7.731], [0.082, 1.728, 4.664], [5.076, 8.186, 4.553], [2.507, 3.4, 4.91], [1.118, 5.976, 4.553], [7.153, 2.351, 4.626], [1.142, 1.216, 0.162], [9.287, 0.624, 0.649], [2.691, 1.194, 2.916], [11.052, 7.391, 6.711], [8.744, 10.037, 9.399], [9.849, 5.375, 0.205], [5.368, 3.855, 9.295], [6.483, 8.045, 8.796], [1.155, 10.159, 4.115]]}}, "structure_relaxed_by_dft": {"cubic_cell_side_angstrom": 11.206, "positions_angstrom": {"Al": [[5.547, 8.397, 1.688], [9.254, 2.969, 2.403], [10.745, 8.299, 11.206], [10.029, 0.837, 7.487], [1.766, 6.994, 0.116], [5.457, 10.89, 3.748], [7.99, 7.098, 4.485], [1.006, 2.849, 9.049], [8.058, 9.497, 2.383]], "B": [[5.475, 1.233, 9.298], [8.508, 7.508, 1.004], [4.864, 10.386, 10.754], [3.432, 3.359, 7.467], [9.928, 9.036, 4.525], [9.962, 4.388, 8.824], [1.188, 0.24, 8.937], [4.532, 8.323, 6.905], [10.025, 5.537, 2.932]], "O": [[8.867, 2.145, 0.969], [7.029, 2.769, 6.138], [2.194, 6.957, 1.793], [4.76, 9.598, 0.501], [9.98, 7.12, 7.852], [1.039, 2.702, 10.785], [0.307, 6.038, 5.94], [1.298, 0.644, 3.886], [8.948, 6.132, 3.395], [2.166, 1.167, 1.425], [6.454, 1.049, 4.182], [3.561, 9.092, 7.471], [8.817, 10.911, 1.862], [8.847, 2.04, 7.845], [5.038, 2.35, 9.924], [5.307, 7.592, 9.785], [9.349, 10.534, 7.981], [4.988, 11.203, 9.79], [1.058, 2.817, 5.339], [8.104, 6.495, 6.072], [5.002, 6.893, 1.033], [6.847, 3.68, 8.648], [2.466, 2.747, 8.153], [5.801, 8.329, 7.375], [1.194, 8.592, 11.043], [1.9, 9.51, 2.859], [11.183, 4.046, 8.422], [10.313, 8.305, 5.58], [3.066, 6.313, 10.433], [1.759, 7.439, 4.277], [3.921, 0.257, 3.203], [1.505, 10.577, 7.978], [8.663, 8.798, 3.992], [7.247, 9.398, 9.298], [5.344, 4.994, 10.418], [8.646, 0.122, 10.435], [9.848, 4.627, 1.757], [4.252, 7.537, 5.787], [10.501, 2.309, 3.411], [9.695, 8.93, 10.044], [4.373, 4.15, 8.076], [1.774, 0.281, 10.159], [1.845, 9.904, 5.526], [3.582, 3.189, 6.087], [0.089, 5.543, 3.371], [10.511, 0.922, 5.785], [1.136, 8.097, 7.321], [10.764, 9.944, 3.958], [6.307, 1.203, 8.223], [7.963, 3.21, 3.606], [5.281, 9.718, 5.007], [0.231, 1.22, 8.587], [11.153, 6.365, 0.054], [7.357, 8.162, 1.351], [10.935, 0.541, 0.577], [2.355, 4.965, 4.595], [9.632, 8.204, 1.415], [9.022, 4.784, 7.908], [6.295, 9.86, 2.595], [2.937, 2.661, 3.533], [6.348, 7.373, 4.007], [8.541, 6.334, 0.331], [7.52, 6.824, 8.648], [9.641, 4.38, 10.199], [4.14, 8.206, 3.146]], "Si": [[4.642, 6.44, 10.753], [8.59, 6.293, 7.575], [2.5, 7.984, 2.927], [2.036, 9.395, 7.065], [7.327, 2.436, 7.744], [0.081, 1.735, 4.659], [5.079, 8.189, 4.555], [2.511, 3.402, 4.913], [1.12, 5.979, 4.549], [7.16, 2.349, 4.63], [1.139, 1.215, 0.168], [9.295, 0.627, 0.641], [2.694, 1.193, 2.922], [11.049, 7.39, 6.706], [8.761, 10.046, 9.402], [9.857, 5.376, 0.205], [5.377, 3.86, 9.308], [6.49, 8.05, 8.808], [1.149, 10.174, 4.113]]}}, "run_times": ["melt and quench on the learned potential PET-MAD-S 1.6 (with VASP's single points, to correct its pressure), 6 runs (97 to 102 atoms): 2,807 to 11,111 s each on 4 vCPUs (AMD EPYC, Intel Xeon).", "r²SCAN+rVV10 relaxation in VASP, 6 runs (97 to 102 atoms): 293 to 377 s each on 16 vCPUs (AMD EPYC, Intel Xeon).", "r²SCAN response to a field in VASP, 4 runs (97 to 102 atoms): 1,174 to 1,611 s each on 16 vCPUs (AMD EPYC).", "r²SCAN response to a field in VASP (again, by damped steps, as the Born charges had missed their sum rule) (102 atoms): 1,101 s on 16 vCPUs (Intel Xeon).", "r²SCAN+rVV10 force constants in VASP, 4 runs (97 to 102 atoms): 395 to 648 s each on 16 vCPUs (AMD EPYC, Intel Xeon).", "r²SCAN+rVV10 elastic constants in VASP, 6 runs (97 to 102 atoms): 654 to 1,383 s each on 16 vCPUs (AMD EPYC, Intel Xeon).", "HSE06 levels in VASP, 4 runs (97 to 102 atoms): 77 to 162 s each on 16 vCPUs (AMD EPYC, Intel Xeon).", "r²SCAN optical spectrum in VASP, 4 runs (97 to 102 atoms): 360 to 574 s each on 16 vCPUs (AMD EPYC, Intel Xeon)."]}